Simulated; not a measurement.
{"series": "Ti (in place of Al) paired with another guest in CuAl₂", "what_changes": "the other guest", "about": "These values are gathered from the members' own records, and the series may have further members that aren't given here. A pair of members is compared in the methods that have both. The methods disagree on it if two put it in opposite orders, each by more than any stated margin, and it's otherwise too close to tell if one is within that margin. Signs are counted likewise. A percentage is null where the mean size is within the margin. Agreement between methods doesn't show that they're right.", "quantities": [{"quantity": "the greatest binding energy among the forms calculated, positive where the two attract, in eV", "methods_and_checks": ["Plane-wave PAW DFT in VASP 6.6.1, at 0 K and with no zero-point energy, in one periodic supercell of the ideal crystal. The learned potential PET-MAD proposed starts, and r²SCAN relaxed them. PBEsol and RPBE are single points on those structures, scaled to each one's own volume, and might themselves prefer others. All three share r²SCAN's corrections for a denser k-mesh and for elastic images. Against five measured pairs of substitutional metals in Cu and Ag, r²SCAN's mean error is 0.03 eV (29%), and it missed our mark on their differences, so close members may be out of order. It binds six measured pairs with interstitial guests in Nb and Ta 8 to 80% too weakly, which met our mark for two interstitials, and missed it for an interstitial with a substitutional guest. Compounds haven't been checked. In three tests in Al and Cu, a larger cell moved r²SCAN's values by 0.001 to 0.08 eV (2 to 60%)."], "members": [{"member": "C (between the sites)", "note": "r²SCAN's are 4.62 Å apart. Its own record lists doubts.", "r²SCAN": 0.133, "PBEsol": 0.258, "RPBE": 0.133}, {"member": "F (between the sites)", "note": "r²SCAN's are 3.93 Å apart. Its own record lists doubts.", "r²SCAN": 0.184, "PBEsol": 0.166, "RPBE": 0.155}, {"member": "H (between the sites)", "note": "r²SCAN's are 1.87 Å apart. Its own record lists doubts.", "r²SCAN": 0.172, "PBEsol": 0.239, "RPBE": 0.124}, {"member": "N (between the sites)", "note": "r²SCAN's are 4.54 Å apart. Its own record lists doubts.", "r²SCAN": 0.075, "PBEsol": 0.099, "RPBE": 0.093}, {"member": "O (between the sites)", "note": "r²SCAN's are 3.68 Å apart. Its own record lists doubts.", "r²SCAN": 0.09, "PBEsol": 0.044, "RPBE": 0.092}, {"member": "Ti (in place of Al)", "note": "r²SCAN's are 2.92 Å apart. Its own record lists doubts.", "r²SCAN": 0.148, "PBEsol": 0.146, "RPBE": 0.123}], "agreement": {"margin": 0.02, "all methods": {"on_each_member's_sign": {"agree": 6, "disagree": 0}, "on_each_pair's_order": {"agree": 8, "disagree": 2, "too_close_to_tell": 5}}, "PBEsol against r²SCAN": {"on_each_member's_sign": {"agree": 6, "disagree": 0}, "on_each_pair's_order": {"agree": 9, "disagree": 1, "too_close_to_tell": 5}, "mean_difference": 0.025, "mean_absolute_difference_as_percent_of_the_mean_size": 35.2, "mean_absolute_difference_in_changes_between_members_as_percent_of_their_mean_size": 140.9}, "RPBE against r²SCAN": {"on_each_member's_sign": {"agree": 6, "disagree": 0}, "on_each_pair's_order": {"agree": 10, "disagree": 0, "too_close_to_tell": 5}, "mean_difference": -0.0137, "mean_absolute_difference_as_percent_of_the_mean_size": 15.2, "mean_absolute_difference_in_changes_between_members_as_percent_of_their_mean_size": 55.6}}}, {"quantity": "the binding energy of the closest form calculated (r²SCAN's lowest of any within 0.15 Å of the least distance), positive where the two attract, in eV", "methods_and_checks": ["Plane-wave PAW DFT in VASP 6.6.1, at 0 K and with no zero-point energy, in one periodic supercell of the ideal crystal. The learned potential PET-MAD proposed starts, and r²SCAN relaxed them. PBEsol and RPBE are single points on those structures, scaled to each one's own volume, and might themselves prefer others. All three share r²SCAN's corrections for a denser k-mesh and for elastic images. Against five measured pairs of substitutional metals in Cu and Ag, r²SCAN's mean error is 0.03 eV (29%), and it missed our mark on their differences, so close members may be out of order. It binds six measured pairs with interstitial guests in Nb and Ta 8 to 80% too weakly, which met our mark for two interstitials, and missed it for an interstitial with a substitutional guest. Compounds haven't been checked. In three tests in Al and Cu, a larger cell moved r²SCAN's values by 0.001 to 0.08 eV (2 to 60%)."], "members": [{"member": "C (between the sites)", "note": "r²SCAN's are 2.01 Å apart. Its own record lists doubts.", "r²SCAN": 0.126, "PBEsol": 0.258, "RPBE": 0.115}, {"member": "F (between the sites)", "note": "r²SCAN's are 1.90 Å apart. Its own record lists doubts.", "r²SCAN": -0.485, "PBEsol": -0.33, "RPBE": -0.296}, {"member": "H (between the sites)", "note": "r²SCAN's are 1.87 Å apart. Its own record lists doubts.", "r²SCAN": 0.172, "PBEsol": 0.146, "RPBE": 0.111}, {"member": "N (between the sites)", "note": "r²SCAN's are 1.92 Å apart. Its own record lists doubts.", "r²SCAN": -0.001, "PBEsol": 0.099, "RPBE": 0.093}, {"member": "O (between the sites)", "note": "r²SCAN's are 2.05 Å apart. Its own record lists doubts.", "r²SCAN": -0.043, "PBEsol": 0.03, "RPBE": 0.032}, {"member": "Ti (in place of Al)", "note": "r²SCAN's are 2.72 Å apart. Its own record lists doubts.", "r²SCAN": -0.071, "PBEsol": -0.017, "RPBE": -0.053}], "agreement": {"margin": 0.02, "all methods": {"on_each_member's_sign": {"agree": 3, "disagree": 1, "too_close_to_tell": 2}, "on_each_pair's_order": {"agree": 13, "disagree": 1, "too_close_to_tell": 1}}, "PBEsol against r²SCAN": {"on_each_member's_sign": {"agree": 3, "disagree": 1, "too_close_to_tell": 2}, "on_each_pair's_order": {"agree": 14, "disagree": 1}, "mean_difference": 0.0813, "mean_absolute_difference_as_percent_of_the_mean_size": 60.1, "mean_absolute_difference_in_changes_between_members_as_percent_of_their_mean_size": 29.8}, "RPBE against r²SCAN": {"on_each_member's_sign": {"agree": 4, "disagree": 1, "too_close_to_tell": 1}, "on_each_pair's_order": {"agree": 13, "disagree": 0, "too_close_to_tell": 2}, "mean_difference": 0.0507, "mean_absolute_difference_as_percent_of_the_mean_size": 49.9, "mean_absolute_difference_in_changes_between_members_as_percent_of_their_mean_size": 41.4}}}]}